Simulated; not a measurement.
{"step": "AlH(dmap)* → Al(dmap)* + H*", "abbreviations": {"dmap": "1-dimethylamino-2-propoxide, C5H12NO"}, "face": "NiAl(110)", "about": "Part of a network of reactions for the thermal atomic layer deposition of NiAl on itself. The slab was cut from the crystal at rev-vdW-DF2's lattice (a = 2.881 Å), and is 6.2 Å thick, with its lowest 50% of atoms held and Al and Ni outermost. In rev-vdW-DF2 it had the lowest surface energy of 8 endings of 5 low-index faces that aren't polar, each in its smallest cell, at chemical potentials midway between those of the film's equilibria with its two neighbouring solids. In rev-vdW-DF2's tests of this slab with Cl, CO and an adatom, a finer k-mesh than the energies' moved an energy of adsorption by up to 0.02 eV (1.2%), a wider cell (where the site was the same) by 0.01 eV (1.1%), and more held layers by 0.04 eV (2.9%), where the percentages are of those energies' mean size.", "method": "Plane-wave PAW DFT in our DFT code. rev-vdW-DF2 made the structures and vibrations, from starts that learned potentials proposed, and r²SCAN+rVV10, optB88-vdW and RPBE are single points on those structures. optB88-vdW is close kin to rev-vdW-DF2, so their agreement shows little, and RPBE has no dispersion, so it binds large fragments too weakly. A star marks what is adsorbed. Each fragment is alone in its cell on a clean face, where a film that grows is crowded and rough. Energies are electronic, with no zero-point energy unless they say so. The slab is Al32Ni32, with its lowest 32 atoms held, in a cell of 0.94 nm² by 25 Å, with a dipole correction. Its k-mesh is 2×2 shifted for structures and 3×3 for energies, which are extrapolated from a Gaussian smearing of 0.2 eV. Each energy had a search for lower electronic states. rev-vdW-DF2's also tested for a magnet, and the other methods have spin only where it found one. Wavenumbers are with the slab held still, so by the reduced mass the stretch of a bond to one of its atoms is too low, by up to about half where that atom is much the lighter. Reactants and products are each at their lowest found, and apart, from runs that aren't among those timed here. Atoms count as bonded within 1.22 times the sum of their covalent radii plus 0.1 Å, and hollows of different stacking aren't told apart.", "search": "The learned potential PET-MAD began 18 scans and 40 guesses with the bonds half made, and refined the lowest, which it also tried at 24 other places. Another learned potential climbed from 32 copies of the lowest tops. DFT tried 3 of the lowest paths, and a lower one may exist. Moves between sites and conformers are taken to be faster than the step. One calculator jumped between all these structures, which is the likely cause of any warning on its trajectory's energy.", "known_errors": ["Against 15 barriers of small molecules on Ru, Rh, Ir and NiAl, derived from measurements (three are those of functionals that match molecular beams, one of them RPBE), the mean absolute error was 0.41 eV (46% of the mean size) in rev-vdW-DF2, 0.50 (55%) in r²SCAN+rVV10, 0.35 (39%) in optB88-vdW and 0.16 (18%) in RPBE. On average rev-vdW-DF2 put the 7 from the gas 0.56 eV (77%) too low, the 5 splittings on the surface 0.29 eV (31%) too low and the 3 recombinations 0.28 eV (22%) too high. In rev-vdW-DF2, 29 differences between them of over 0.2 eV (0.87 on average) were 58% off, and 86% had the right sign. So rev-vdW-DF2 missed our pass mark (0.2 eV and 25%, with differences under 50% off and 85% right in sign). RPBE met it. Trends between faces are barely tested. No measured case had a halogen, a precursor or a large ligand, or was on Mo or a silicide.", "In all 26 whole reactions that were checked against tabulated enthalpies (of metal halides, carbonyls and RuO₄), all four methods put the way from the gaseous precursor to the film too far uphill, by a mean 1.6 to 1.9 eV a molecule (47% to 57% of the mean size). Their spread doesn't show this error, and how it's shared among the steps is unknown.", "A random 162 steps were searched again on PET-MAD alone, about three times as hard and from another seed. In rev-vdW-DF2 its top was over 0.1 eV lower (about 14% of a typical barrier) in 24, and that much higher in 11. Only 10 of the lower ones were converged saddles that lead to the products, and those were at most 0.5 eV lower.", "As a test of the program alone, VASP made r²SCAN+rVV10 single points on the same structures for 1099 steps of smaller fragments without spin. Its barriers differed from our DFT code's by a mean 0.004 eV (0.6% of their mean size), and by at most 0.03."], "outcome": "The top is a saddle that was converged on DFT's forces, with a negative curvature along its mode. DFT relaxations from its two sides gave the structures before and after it. Those could stop at 0.05 eV/Å, so either may be a shelf and no true minimum.", "top_above_the_reactants_eV": {"rev-vdW-DF2": 0.2, "r²SCAN+rVV10": 0.1, "optB88-vdW": 0.32, "RPBE": -0.06, "range": "0.38 eV, 224% of their mean size (0.22 eV without RPBE)"}, "reaction_energy_eV": {"rev-vdW-DF2": -0.01, "r²SCAN+rVV10": -0.15, "optB88-vdW": 0.12, "RPBE": -0.28, "range": "0.40 eV, 286% of their mean size (0.27 eV without RPBE)", "signs": "differ"}, "rates": {"about": "By transition-state theory, at kT/h over the highest in free energy of the top and the two sides, with no tunnelling, diffusion or count of equivalent paths. Where two fragments meet, a constant is per site, and is to be multiplied by both coverages. The adsorbate's atoms vibrate harmonically on a rigid slab, with imaginary modes and those under 50 cm⁻¹ raised to that, which understates the entropy of what is loosely bound.", "°C": [200, 300, 400], "forward": {"rev-vdW-DF2_zero_point_change_to_the_top_eV": -0.06, "rev-vdW-DF2_prefactor_over_the_top_at_300_°C_per_s": "3.2e+13", "log10_rate_constant_per_s": {"rev-vdW-DF2": [11.9, 12.3, 12.5], "r²SCAN+rVV10": [13.0, 13.1, 13.1], "optB88-vdW": [10.7, 11.3, 11.7], "RPBE": [13.0, 13.1, 13.1], "range": [2.3, 1.8, 1.4], "range_without_RPBE": [2.3, 1.8, 1.4]}}, "backward": {"rev-vdW-DF2_zero_point_change_to_the_top_eV": -0.03, "rev-vdW-DF2_prefactor_over_the_top_at_300_°C_per_s": "8.9e+12", "log10_rate_constant_per_s": {"rev-vdW-DF2": [10.9, 11.3, 11.6], "r²SCAN+rVV10": [10.5, 10.9, 11.2], "optB88-vdW": [11.2, 11.5, 11.8], "RPBE": [9.1, 9.8, 10.2], "range": [2.1, 1.7, 1.6], "range_without_RPBE": [0.7, 0.6, 0.6]}}}, "in_rev-vdW-DF2": {"apart": {"AlH(dmap)*": "Al to 2 Al and 1 Ni; O to 1 Al", "Al(dmap)*": "Al to 2 Al and 2 Ni", "H*": "H to 1 Al and 2 Ni"}, "along_the_path": {"before": {"eV_against_the_top_on_the_structures_mesh": -0.12, "parting_Al1–H21_Å": 1.86, "bonded": "Al to 2 Al and 2 Ni; H to 1 Ni"}, "top": {"eV_against_the_top_on_the_structures_mesh": 0.0, "parting_Al1–H21_Å": 2.55, "bonded": "Al to 2 Al and 2 Ni; H to 1 Al and 1 Ni"}, "after": {"eV_against_the_top_on_the_structures_mesh": -0.11, "parting_Al1–H21_Å": 3.13, "bonded": "Al to 2 Al and 2 Ni; H to 2 Ni"}}, "at_the_top": {"bonds_to_the_slab_Å": {"Al1–Ni(s)": [2.37, 2.4], "Al1–Al(s)": [2.88, 2.9], "H21–Ni(s)": [1.56], "H21–Al(s)": [2.02]}, "own_bonds_Å": {"C2–C6": 1.52, "Al1–O8": 1.75, "C6–O8": 1.41, "C6–C9": 1.53, "Al1–N12": 2.11, "C9–N12": 1.49, "N12–C13": 1.49, "N12–C17": 1.48}, "bader_charge_e": 0.6, "bader_charges_e": {"Al1": 1.89, "C2": 0.03, "C6": 0.56, "O8": -1.33, "C9": 0.27, "N12": -1.12, "C13": 0.27, "C17": 0.28}, "work_function_eV": {"clean": 4.89, "with_it": 3.16}, "d_band_centre_of_the_bonded_atoms_when_clean_eV": -1.53, "largest_move_of_a_slab_atom_Å": 0.2, "wavenumbers_cm-1": "287i 24 45 48 77 110 119 145 155 228 236 254 267 289 303 345 395 430 435 472 485 547 689 813 857 912 936 978 999 1066 1081 1085 1120 1164 1169 1222 1255 1294 1317 1346 1353 1391 1412 1425 1429 1432 1441 1446 1450 1453 1571 2835 2908 2912 2920 2938 2970 2986 3001 3005 3027 3028 3036", "structure_Å": "Al1 0.00 0.00 1.88; C2 2.07 -0.50 5.19; H3 2.54 -1.49 5.13; H4 1.95 -0.24 6.26; H5 2.74 0.23 4.72; C6 0.73 -0.52 4.47; H7 0.08 -1.28 4.96; O8 0.91 -0.86 3.11; C9 0.04 0.85 4.54; H10 0.79 1.63 4.32; H11 -0.40 1.05 5.53; N12 -1.00 0.94 3.48; C13 -2.18 0.10 3.81; H14 -2.94 0.21 3.03; H15 -2.60 0.40 4.79; H16 -1.88 -0.96 3.86; C17 -1.45 2.35 3.35; H18 -1.89 2.70 4.30; H19 -0.59 2.99 3.09; H20 -2.20 2.43 2.55; H21 0.94 2.27 1.19; Al(s) -1.69 1.26 -0.11; Al(s) 1.79 -1.16 -0.05; Ni(s) 0.86 1.25 0.02; Ni(s) -0.75 -1.06 -0.10; Al(s) 0.03 3.61 -0.03"}}, "notes": ["In RPBE the top lies below the reactants or the products, so the barrier is only the rise to the higher of those."], "run_times": ["a search for a fragment's poses with the learned potential PET-MAD (85 atoms): 765 s on 16 vCPUs (AMD EPYC).", "a search for a step's saddles with the learned potential PET-MAD (85 atoms): 792 s on 16 vCPUs (AMD EPYC).", "rev-vdW-DF2 search for a saddle and its ends in our DFT code, with the learned potential PET-MAD choosing the steps (85 atoms): 778 s on 16 vCPUs (AMD EPYC).", "rev-vdW-DF2 relaxation of a slab in our DFT code (64 atoms): 23 s on 16 vCPUs (AMD EPYC).", "rev-vdW-DF2 single point on a slab in our DFT code, with a search for lower electronic states, 3 runs (64 to 85 atoms): 12 to 287 s each on 16 vCPUs (AMD EPYC).", "r²SCAN+rVV10 single point on a slab in our DFT code, with a search for lower electronic states, 2 runs (64 to 85 atoms): 68 to 213 s each on 16 vCPUs (AMD EPYC).", "optB88-vdW single point on a slab in our DFT code, with a search for lower electronic states, 2 runs (64 to 85 atoms): 25 to 60 s each on 16 vCPUs (AMD EPYC).", "RPBE single point on a slab in our DFT code, with a search for lower electronic states, 2 runs (64 to 85 atoms): 17 to 51 s each on 16 vCPUs (AMD EPYC).", "searches for saddles and their ends with a learned potential, and not DFT (85 atoms): 24 s on one shared H100.", "rev-vdW-DF2 force constants of an adsorbate by finite differences in our DFT code, 4 runs (85 atoms): 461 to 503 s each on 16 vCPUs (AMD EPYC)."]}